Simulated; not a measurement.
{"formula": "SrHgO2", "space_group": "R-3m", "property": "Seebeck coefficient against doping and temperature", "of": {"carriers": "electrons"}, "method": {"name": "Boltzmann equation at a constant relaxation time, on HSE06's bands with spin–orbit coupling, as our own script fitted them to its levels and r²SCAN's", "program": "The DFT code and BoltzTraP2 26.3.1", "known_error": "In our only tests with gaps over 1 eV in r²SCAN, on three oxides and TiCoSb, whose gaps reach 2.2 eV, it fell short of all 14 measured coefficients, typically by a third."}, "notes": ["BoltzTraP2 interpolated the bands from 310 k-points that symmetry leaves distinct, and misses further points near the edges by about 1 meV.", "Each mass is that of one parabolic band with as many electrons and the same conductivity or Seebeck coefficient.", "The values without an axis are for grains of all orientations side by side.", "While one sign of carrier conducts, the coefficient depends on how the relaxation time changes with energy, and not on its length. The second set of values has scattering in proportion to the density of states, which in doped crystals missed measurements by more, nearly always falling short, and sometimes had the wrong sign.", "Doping only moves the Fermi level in the static crystal's bands, which is crude at 10²¹ per cm³. Phonon drag and polarons are left out, and whether the crystal can be so doped or so heated isn't calculated.", "The remaining notes are on the crystal's structure and ground state.", "A measured crystal that otherwise matches it is reported with a distortion to a lower symmetry, which the calculated one lacks.", "The gap in r²SCAN is typically 20 to 30% too narrow, by our tests."], "caution": "Some of these results are doubtful; see the notes after them.", "values": {"net_doping_per_cm3": [1e+18, 1e+19, 1e+20, 1e+21], "seebeck_coefficient_microvolt_per_K": {"300 K": [-613, -415, -224, -78], "600 K": [-707, -508, -313, -136], "900 K": [-758, -559, -362, -174]}, "seebeck_coefficient_with_scattering_by_density_of_states_microvolt_per_K": {"300 K": [-555, -358, -172, -39], "600 K": [-648, -450, -255, -89], "900 K": [-702, -504, -307, -127]}, "seebeck_coefficient_by_axis_microvolt_per_K": {"a": {"300 K": [-613, -416, -225, -79], "600 K": [-708, -510, -314, -137], "900 K": [-758, -560, -362, -174]}, "c": {"300 K": [-611, -414, -222, -70], "600 K": [-700, -502, -306, -130], "900 K": [-756, -557, -360, -176]}}, "conductivity_over_relaxation_time_1e18_per_ohm_m_s": {"300 K": [0.036, 0.36, 3.5, 31], "600 K": [0.032, 0.32, 3.2, 28], "900 K": [0.028, 0.28, 2.8, 26]}, "conductivity_over_relaxation_time_by_axis_1e18_per_ohm_m_s": {"a": {"300 K": [0.045, 0.45, 4.4, 39], "600 K": [0.04, 0.4, 4.0, 36], "900 K": [0.036, 0.36, 3.6, 33]}, "c": {"300 K": [0.018, 0.18, 1.7, 14], "600 K": [0.015, 0.15, 1.5, 13], "900 K": [0.013, 0.13, 1.3, 12]}}, "fermi_level_above_the_conduction_band_bottom_eV": {"300 K": [-0.12, -0.06, 0.01, 0.13], "600 K": [-0.3, -0.18, -0.06, 0.1], "900 K": [-0.5, -0.32, -0.14, 0.07]}, "conductivity_mass_in_electron_masses": {"300 K": [0.78, 0.78, 0.8, 0.91], "600 K": [0.88, 0.88, 0.89, 0.99], "900 K": [1.0, 1.0, 1.0, 1.1]}, "seebeck_mass_in_electron_masses": {"300 K": [2.5, 2.5, 2.5, 2.7], "600 K": [2.6, 2.6, 2.6, 2.7], "900 K": [2.6, 2.6, 2.6, 2.5]}, "highest_power_factor_over_relaxation_time_1e10_W_per_m_K2_s": {"300 K": 21, "600 K": 53, "900 K": 78}, "doping_at_that_power_factor_per_cm3": {"300 K": 3e+20, "600 K": 8e+20, "900 K": 1e+21}, "seebeck_coefficient_at_that_power_factor_microvolt_per_K": {"300 K": -136, "600 K": -151, "900 K": -174}, "gap_of_these_bands_eV": 3.96}, "structure": {"cell": {"a": 3.833, "c": 19.06}, "sites": [["Sr", "3a", 0, 0, 0], ["Hg", "3b", 0, 0, 0.5], ["O", "6c", 0, 0, 0.3969]], "relaxed_in": "r²SCAN", "starting_structure": "a calculated one from the Materials Project"}, "ground_state": {"method": "r²SCAN", "program": "dft", "energy_above_hull_meV_per_atom": 0, "magnetic_order": "none"}, "notes_on_the_results": {"notes": ["The bands are r²SCAN's, corrected by a fit to HSE06's own levels at 58 k-points. Near the edges the fit misses a point that is left out of it by about 2 meV, on average.", "The bands have a gap of 3.96 eV, against a gap of 2.82 eV in r²SCAN with spin–orbit coupling.", "Within 0.3 eV of their bottom, the conduction bands have minima at the zone-boundary point k = (0.5, 0, 0.5) (3 valleys) and at Γ (one valley). Here k is in the reciprocal axes of the conventional cell. Valleys with a barrier of under 15 meV between them count as one.", "The highest power factor is sought among the dopings of 10¹⁷ to 10²¹ per cm³ that give the coefficient the carriers' own sign, and leave the Fermi level within 0.5 eV of the gap. At 900 K it is still rising at one of those limits."]}, "run_times": {"this_property": ["r²SCAN+SOC single point with band energies, 5 runs (4 atoms, 108 k-points): from 7 s (bands at 10 k-points) to 17 s (bands at 67 k-points) on 4 vCPUs, summing to 62 s.", "r²SCAN+SOC single point with band energies (4 atoms, 108 k-points, bands at 133 k-points): 7 s on 16 vCPUs (AMD EPYC).", "Gaussian-process model of a hybrid's correction to the bands, 3 runs: 1 s each on 4 vCPUs (AMD EPYC), summing to 3 s.", "HSE06+SOC single point with band energies, 2 runs (4 atoms, 64 k-points, light settings): 32 s (bands at 20 k-points) and 35 s (bands at 28 k-points) on 16 vCPUs (AMD EPYC).", "BoltzTraP2, band interpolation and Boltzmann transport (4 atoms, 5 bands, 310 irreducible k-points): 6 s on 4 vCPUs (AMD EPYC).", "BoltzTraP2, band interpolation and search for valleys (4 atoms, 5 bands, 310 irreducible k-points): 5 s on 4 vCPUs (AMD EPYC).", "Together these used 25 vCPU-minutes."]}}